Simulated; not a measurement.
{"formula": "Cu3VTe4", "space_group": "P-43m", "property": "band gap under pressure", "method": {"name": "r²SCAN+rVV10, from cells of slightly less and more volume with the shape and atoms relaxed, at 0 K", "program": "dft", "known_error": "In our tests of r²SCAN on nine mostly stiff crystals without moments, the gap's dE/d ln V was on average 1.0 eV from the measured one and its dE/dP 7 meV per GPa, though a soft crystal's error per GPa can be many times that."}, "notes": ["The slopes leave out spin–orbit coupling, which can change them.", "The remaining notes are on the crystal's structure and ground state.", "r²SCAN+rVV10 puts Cu's and Ag's filled d levels too high, so such a compound's gap is typically 0.6 to 1.1 eV too narrow, and can close."], "caution": "Some of these results are doubtful; see the notes after them.", "values": {"gap_slope_with_pressure_meV_per_GPa": -12.7, "gap_slope_with_log_volume_eV": 0.47, "least_direct_gap_slope_with_log_volume_eV": -0.1, "hydrostatic_bulk_modulus_GPa": 37.0}, "structure": {"cell": {"a": 5.846}, "sites": [["Cu", "3c", 0, 0.5, 0.5], ["V", "1b", 0.5, 0.5, 0.5], ["Te", "4e", 0.2467, 0.2467, 0.2467]], "relaxed_in": "r²SCAN+rVV10", "starting_structure": "a calculated one from the Materials Project"}, "ground_state": {"method": "r²SCAN+rVV10", "program": "dft", "energy_above_hull_meV_per_atom": 0, "band_gap_eV": 0.73, "band_gap_with_spin_orbit_eV": 0.64, "magnetic_order": "none"}, "notes_on_the_results": {"notes": ["With 2% less and more volume (steps of 0.02 in ln V), and the shape and atoms relaxed, the pressure changes by +0.78 and −0.70 GPa, which is a bulk modulus of 37.0 GPa.", "The r²SCAN+rVV10 gap changes by −10 meV when squeezed and by +8 meV when stretched, so dE/d ln V is 0.47 eV and dE/dP is −12.7 meV per GPa.", "The least direct gap changes by +3 meV when squeezed and by −1 meV when stretched, so its dE/d ln V is −0.10 eV and its dE/dP is 2.8 meV per GPa. The two sides differ, so that slope is rough.", "A slope of under 1 eV in the volume is within the method's error, so even its sign is unsure."]}, "run_times": {"this_property": ["r²SCAN+rVV10 relaxation in a fixed cell, 3 runs (8 atoms, 256 k-points): from 22 s (1 step) to 59 s (4 steps) on 4 vCPUs (AMD EPYC), summing to 2.3 min.", "r²SCAN+rVV10 single point with band energies, 3 runs (8 atoms, 108 k-points, bands at 26 k-points): 16 to 33 s each on 4 vCPUs, summing to 66 s.", "Together these used 13 vCPU-minutes."]}}